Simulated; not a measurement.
{"material": "amorphous Ge₂₇Te₃₈S₃₅", "family": "selector and phase-change alloys", "design": {"base": "Te", "second": "Ge", "second_percent": 27, "third": "S", "third_percent": 35, "fourth": null, "fourth_percent": 0}, "nominal_atomic_percent": {"Ge": 27.0, "S": 35.0, "Te": 38.0}, "method": "One cell of this glass, which learned potentials quenched from the melt and DFT then relaxed. One cell's values scatter about the glass's. The melts were cooled under a load, which was chosen to bring six trial glasses near their measured densities. So fast a quench leaves more disorder than a real glass has, and the composition may really crystallise or unmix. VASP then calculated the cells in r²SCAN+rVV10 at one k-point, without spin. A cell counts as relaxed if no force is over 0.15 eV/Å. A learned potential proposes how the ions follow a strain or a field, and directions in which it slides are pinned. That can leave one cell's modulus a fifth too high. The moduli are Voigt's averages, an upper bound. Neighbours are counted within 0.4 Å of the sum of their covalent radii but not across four-membered rings, and their means are over the atoms. The mean bond length averages each kind of bond's median. The formation energy is from the elements' crystals and molecules, whose runs had their own cutoff and k-meshes, with no correction. The electrons' responses are plain r²SCAN's. The spectrum is of independent electrons on a finer mesh, with the empty bands raised by HSE06's shift. Tauc's line is fitted where α is 100,000 to 400,000 per cm. The index is at 1550 nm, from that spectrum alone. The index leaves out the defects' absorption, below the Tauc gap or under 0.25 eV in r²SCAN. A nearly gapless cell's index can be a fifth from the others'.", "check_against_measurements": {"summary": "Against measurements on chalcogenide films and glasses, this method's mean error, and its root-mean-square error in a change, were: density 3% low and 4% (32 cases, and 1 with no value); Young's modulus 14% low and 20% (32 cases); index 7% high and 11% (18 cases); dielectric constant κ 4% high and 24% (8 cases, and 2 with no value); Tauc gap 22% low and 29% (27 cases). Over amorphous materials of all sorts, they were 1% high and 2% for 50 bond lengths, and 1% high and 13% for 53 coordination numbers. Between like materials the Tauc gap did no better than predicting no change. There were too few cases to judge dielectric constant κ. No formation energy or thermal conductivity was compared.", "properties": {"density": {"bar": "met", "least_change_taken_as_resolved": "10%"}, "Young's modulus": {"bar": "missed, with an error in a change of 20%, against a bar of 13% and 44% for predicting no change", "least_change_taken_as_resolved": "22%"}, "refractive index": {"bar": "missed, with an error in a change of 11%, against a bar of 3.5% and 22% for predicting no change", "least_change_taken_as_resolved": "13%"}, "mean bond length": {"bar": "missed, with an error in a change of 2.7% among films, against a bar of 2% and 22% for predicting no change", "least_change_taken_as_resolved": "4%"}, "mean coordination number": {"bar": "missed, with an error in a change of 13% (15% among films), against a bar of 10% and 69% for predicting no change", "least_change_taken_as_resolved": "17%"}}, "failed": {"Tauc gap, between like materials": "an error in a change of 29%, against a bar of 9% and 24% for predicting no change"}}, "atoms_in_the_cell": {"Ge": 27, "S": 35, "Te": 38}, "density_g_per_cm3": 4.258, "youngs_modulus_gpa": 19.398, "mean_coordination": 2.56, "mean_bond_length_angstrom": 2.441, "formation_energy_ev_per_atom": -0.119, "bulk_modulus_gpa": 13.981, "shear_modulus_gpa": 7.645, "failures": [], "structure_from_the_learned_potential": {"cubic_cell_side_angstrom": 14.524, "positions_angstrom": {"Ge": [[4.915, 1.56, 6.558], [2.101, 13.586, 9.012], [3.016, 7.894, 10.959], [9.315, 13.769, 7.395], [7.551, 10.425, 0.351], [13.167, 12.366, 9.082], [10.265, 2.735, 12.489], [12.276, 0.068, 11.68], [11.64, 13.024, 2.736], [1.947, 8.74, 14.048], [3.1, 1.147, 3.566], [11.721, 5.214, 10.451], [8.461, 7.227, 9.253], [12.504, 7.295, 7.313], [10.873, 1.716, 1.582], [13.599, 6.344, 13.234], [5.173, 12.386, 2.311], [2.744, 10.609, 2.321], [11.503, 7.175, 0.778], [6.587, 10.489, 6.916], [8.789, 14.134, 11.446], [0.599, 13.194, 3.177], [7.876, 7.503, 2.128], [13.632, 14.05, 0.253], [10.341, 9.775, 2.518], [10.058, 10.957, 9.646], [0.806, 10.677, 11.477]], "S": [[12.973, 1.544, 0.876], [1.013, 8.745, 10.366], [8.51, 12.897, 9.494], [11.546, 11.479, 7.867], [13.195, 11.131, 10.943], [12.41, 14.455, 9.481], [1.25, 6.65, 13.717], [9.417, 6.438, 0.888], [14.189, 13.966, 12.64], [3.758, 11.759, 0.683], [8.668, 8.896, 3.663], [12.366, 2.263, 12.056], [12.18, 8.513, 2.418], [3.41, 2.615, 5.234], [2.549, 8.496, 1.682], [9.8, 10.249, 0.411], [2.032, 14.009, 4.627], [9.922, 14.379, 2.402], [8.982, 1.779, 10.896], [9.384, 2.308, 14.498], [13.209, 13.971, 4.003], [12.157, 8.041, 13.313], [10.074, 4.905, 11.96], [3.742, 9.014, 12.764], [0.673, 10.979, 3.089], [12.454, 12.269, 0.809], [0.516, 12.419, 7.875], [10.882, 11.365, 3.977], [1.153, 13.886, 1.122], [10.588, 13.456, 12.601], [4.215, 11.138, 3.953], [7.322, 12.022, 1.899], [0.502, 10.375, 13.71], [13.795, 5.317, 11.28], [6.39, 8.592, 0.868]], "Te": [[6.68, 6.152, 5.868], [2.934, 4.748, 1.844], [8.254, 8.185, 11.929], [0.207, 5.758, 3.5], [5.538, 8.732, 5.229], [11.985, 3.735, 8.303], [10.966, 6.75, 5.357], [2.722, 12.401, 11.287], [2.485, 6.33, 4.952], [10.927, 3.517, 3.52], [9.411, 5.09, 6.839], [13.513, 3.324, 4.396], [6.692, 13.914, 12.929], [1.655, 7.958, 7.1], [13.881, 9.252, 6.362], [5.037, 10.869, 8.974], [4.675, 3.344, 0.048], [1.76, 2.303, 1.634], [2.895, 1.83, 11.699], [7.201, 12.77, 5.849], [4.302, 13.565, 7.451], [7.226, 1.773, 5.31], [11.219, 7.68, 9.641], [7.104, 10.921, 12.361], [8.857, 9.426, 7.652], [14.246, 5.428, 7.774], [4.814, 8.071, 9.052], [8.348, 1.807, 7.823], [5.401, 0.413, 2.546], [1.27, 1.475, 9.515], [6.627, 5.477, 3.158], [5.486, 3.341, 8.502], [6.16, 6.383, 11.806], [5.486, 1.489, 10.852], [3.085, 4.855, 8.526], [12.729, 4.904, 0.664], [6.873, 4.836, 14.082], [2.815, 5.274, 11.232]]}}, "structure_relaxed_by_dft": {"cubic_cell_side_angstrom": 14.571, "positions_angstrom": {"Ge": [[4.882, 1.529, 6.591], [2.094, 13.508, 9.123], [3.002, 7.804, 11.05], [9.216, 13.543, 7.331], [7.485, 10.508, 0.388], [13.209, 12.239, 9.222], [10.305, 2.693, 12.458], [12.334, 14.567, 11.756], [11.629, 13.126, 2.767], [2.017, 8.727, 14.18], [3.002, 1.315, 3.587], [11.927, 5.151, 10.486], [8.639, 7.034, 9.009], [12.607, 7.239, 7.214], [10.897, 1.781, 1.559], [13.7, 6.423, 13.347], [5.101, 12.568, 2.226], [2.716, 10.77, 2.293], [11.519, 7.293, 0.778], [6.561, 10.333, 6.833], [8.829, 14.146, 11.449], [0.567, 13.333, 3.226], [7.912, 7.52, 2.093], [13.681, 14.133, 0.297], [10.273, 9.882, 2.539], [9.975, 10.834, 9.69], [0.803, 10.6, 11.618]], "S": [[13.037, 1.566, 0.993], [0.941, 8.637, 10.561], [8.474, 12.85, 9.568], [11.593, 11.341, 8.015], [13.236, 11.085, 11.138], [12.523, 14.374, 9.563], [1.319, 6.634, 13.862], [9.427, 6.58, 0.699], [14.249, 13.959, 12.74], [3.726, 11.842, 0.595], [8.65, 8.907, 3.673], [12.431, 2.189, 12.18], [12.122, 8.616, 2.465], [3.396, 2.706, 5.306], [2.58, 8.6, 1.785], [9.753, 10.379, 0.434], [1.924, 14.261, 4.704], [9.929, 14.509, 2.436], [9.153, 1.706, 10.772], [9.406, 2.329, 14.476], [13.196, 14.041, 4.068], [12.26, 8.128, 13.368], [10.151, 4.85, 11.858], [3.791, 8.954, 12.836], [0.634, 11.111, 3.066], [12.468, 12.365, 0.85], [0.522, 12.262, 8.024], [10.788, 11.483, 4.002], [1.154, 14.061, 1.196], [10.611, 13.443, 12.64], [4.102, 11.475, 3.901], [7.258, 12.182, 1.864], [0.554, 10.353, 13.865], [13.938, 5.309, 11.454], [6.38, 8.631, 0.901]], "Te": [[6.759, 6.428, 5.791], [3.205, 4.882, 1.974], [8.221, 8.432, 11.937], [0.226, 5.875, 3.579], [5.198, 8.731, 5.251], [12.597, 3.665, 8.46], [10.869, 6.514, 5.47], [2.739, 12.292, 11.377], [2.444, 6.448, 5.06], [10.957, 3.634, 3.514], [9.312, 5.032, 7.153], [13.53, 3.412, 4.412], [6.734, 14.174, 12.964], [1.61, 8.468, 6.921], [13.753, 9.222, 6.011], [5.121, 10.741, 9.004], [4.75, 3.477, 0.013], [1.741, 2.62, 1.676], [3.051, 1.727, 11.711], [7.036, 12.682, 5.805], [4.31, 13.549, 7.563], [7.121, 1.556, 5.165], [11.312, 7.582, 9.583], [7.018, 10.945, 12.444], [8.943, 9.344, 7.481], [14.507, 5.571, 7.833], [4.542, 8.004, 8.905], [8.487, 1.579, 7.56], [5.237, 0.572, 2.393], [1.348, 1.403, 9.598], [6.834, 5.447, 3.197], [5.666, 3.386, 8.43], [6.344, 6.437, 11.726], [5.704, 1.59, 10.906], [3.183, 4.793, 8.632], [12.778, 5.04, 0.752], [6.986, 4.858, 13.974], [2.903, 5.171, 11.337]]}}, "run_times": ["melt and quench on a learned NEP in LAMMPS, and an anneal on PET-MAD-S 1.6, 6 runs (100 atoms): 1,091 to 1,186 s each on 4 vCPUs (AMD EPYC).", "r²SCAN+rVV10 relaxation in VASP, 6 runs (100 atoms): 667 to 1,399 s each on 16 vCPUs (AMD EPYC, Intel Xeon).", "r²SCAN response to a field in VASP, 4 runs (100 atoms): 1,172 to 3,529 s each on 16 vCPUs (AMD EPYC, Intel Xeon).", "r²SCAN+rVV10 force constants in VASP, 4 runs (100 atoms): 523 to 760 s each on 16 vCPUs (AMD EPYC, Intel Xeon).", "r²SCAN+rVV10 elastic constants in VASP, 6 runs (100 atoms): 725 to 2,017 s each on 16 vCPUs (AMD EPYC, Intel Xeon).", "HSE06 levels in VASP, 4 runs (100 atoms): 158 to 250 s each on 16 vCPUs (AMD EPYC, Intel Xeon).", "r²SCAN optical spectrum in VASP, 4 runs (100 atoms): 525 to 1,304 s each on 16 vCPUs (AMD EPYC, Intel Xeon)."]}